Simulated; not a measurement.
{"formula": "FeV(PO4)2", "space_group": "P1", "property": "magnetic ground state among collinear orders", "method": {"name": "r²SCAN+U (U = 2.5 eV on Fe and 1 eV on V)", "program": "dft", "known_error": "On oxides and halides with a U in our tests, it told rightly whether a magnet has a net moment or is an antiferromagnet in 158 of 184, missed measured ordered moments by 0.3 μB on average, and gave an order to 10 of 11 that really have none. Its competing phases and elements may have used any of our builds. Put on one zero, their energies agreed within 0.13 meV per atom in nine of ten, but about one magnetic run in fifty ended in another state."}, "notes": ["The moments are spins alone, and a site's is that within a sphere whose radius is about 0.4 of its atom's shortest bond.", "A label such as Fe1 counts that element's sites, in the structure's order.", "In our tests on oxides, the gap in r²SCAN with a U missed measured ones by 0.5 eV on average, and was about as often too wide as too narrow.", "With a U, an order of the d orbitals can distort a crystal far more than it really does."], "caution": "Some of these results are doubtful; see the notes after them.", "values": {"magnetic_order": "ferrimagnetic", "kind_of_order_is_decided_in_this_method": false, "net_moment_μB_per_formula_unit": 1.0, "magnetisation_T": 0.082, "site_moments_μB": {"Fe1": -3.97, "Fe2": 3.98, "Fe3": 3.96, "V1": -1.59, "V2": -1.47, "V3": 1.58, "O4": 0.09, "O9": 0.09, "O24": 0.09, "O7": 0.05, "O3": 0.06, "O11": 0.06, "O20": -0.08, "O1": -0.08, "O5": -0.08, "O8": 0.09, "O17": 0.09, "O13": 0.09, "O18": -0.04, "O2": -0.05, "O22": -0.04, "O6": 0.05, "O10": 0.04, "O14": 0.05}, "list_of_orders": [{"order": "the ground state's order (spins opposed in all of the V2–V3 pairs at 2.91 Å, all of the Fe1–V3 pairs at 2.94 Å, all of the Fe2–V1 pairs at 2.96 Å and all of the Fe3–V1 pairs at 2.97 Å)", "energy_meV_per_magnetic_atom": -14.2}, {"order": "spins opposed in none of the V2–V3 pairs at 2.91 Å, none of the Fe1–V3 pairs at 2.94 Å, all of the Fe2–V1 pairs at 2.96 Å and all of the Fe3–V1 pairs at 2.97 Å", "energy_meV_per_magnetic_atom": -13.2}, {"order": "spins opposed in all of the V2–V3 pairs at 2.91 Å, all of the Fe1–V3 pairs at 2.94 Å, none of the Fe2–V1 pairs at 2.96 Å and none of the Fe3–V1 pairs at 2.97 Å", "energy_meV_per_magnetic_atom": -13.0}, {"order": "Fe opposed to V (spins opposed in none of the V2–V3 pairs at 2.91 Å, all of the Fe1–V3 pairs at 2.94 Å, all of the Fe2–V1 pairs at 2.96 Å and all of the Fe3–V1 pairs at 2.97 Å)", "energy_meV_per_magnetic_atom": -7.7}, {"order": "parallel spins", "energy_meV_per_magnetic_atom": 0}]}, "structure": {"cell": {"a": 8.284, "b": 8.341, "c": 8.39, "alpha": 61.6, "beta": 61.85, "gamma": 62.15}, "sites": [["Fe", "1a", 0, 0, 0], ["Fe", "1a", 0.2112, 0.2074, 0.2045], ["Fe", "1a", 0.5014, 0.4997, 0.5003], ["V", "1a", 0.3551, 0.3528, 0.3527], ["V", "1a", 0.7121, 0.7125, 0.7107], ["V", "1a", 0.856, 0.8554, 0.852], ["P", "1a", 0.1066, 0.8032, 0.3981], ["P", "1a", 0.3066, 0.6035, 0.8985], ["P", "1a", 0.4039, 0.1057, 0.8053], ["P", "1a", 0.606, 0.9021, 0.306], ["P", "1a", 0.8073, 0.3998, 0.1029], ["P", "1a", 0.9028, 0.3072, 0.6022], ["O", "1a", 0.032, 0.8451, 0.2447], ["O", "1a", 0.102, 0.758, 0.9129], ["O", "1a", 0.1082, 0.2928, 0.448], ["O", "1a", 0.1802, 0.9597, 0.3537], ["O", "1a", 0.2496, 0.0279, 0.8511], ["O", "1a", 0.2604, 0.6004, 0.4138], ["O", "1a", 0.2933, 0.4495, 0.1], ["O", "1a", 0.3474, 0.5317, 0.7443], ["O", "1a", 0.3628, 0.178, 0.959], ["O", "1a", 0.4179, 0.2588, 0.6036], ["O", "1a", 0.4515, 0.1057, 0.29], ["O", "1a", 0.4618, 0.6806, 0.8532], ["O", "1a", 0.5311, 0.747, 0.3485], ["O", "1a", 0.6033, 0.4131, 0.2567], ["O", "1a", 0.6093, 0.9518, 0.7912], ["O", "1a", 0.6766, 0.8603, 0.4622], ["O", "1a", 0.7499, 0.3467, 0.5266], ["O", "1a", 0.76, 0.9174, 0.1035], ["O", "1a", 0.793, 0.6038, 0.9477], ["O", "1a", 0.851, 0.2466, 0.0281], ["O", "1a", 0.8578, 0.4614, 0.6749], ["O", "1a", 0.9171, 0.103, 0.7568], ["O", "1a", 0.9518, 0.7892, 0.6004], ["O", "1a", 0.9623, 0.3586, 0.176]], "relaxed_in": "r²SCAN+U (U = 2.5 eV on Fe and 1 eV on V)", "starting_structure": "a calculated one from the Alexandria database"}, "ground_state": {"method": "r²SCAN+U", "program": "dft", "energy_above_hull_meV_per_atom": 41}, "notes_on_the_results": {"notes": ["By their coarse meshes of k-points, the list's energies can be several meV off.", "The crystal's relaxation began in space group R3 with 36 atoms in the primitive cell, and didn't keep that symmetry.", "Another structure of this formula, one from the Materials Project in space group P1 too but with its atoms arranged differently, lies 22 meV per atom below the crystal.", "The magnetic order is undecided, since the lowest states are too close to rank with confidence. One of them has a net moment of 0.3 μB per formula unit, and the values are for another. Spins are opposed in all of the V2–V3 pairs at 2.87 Å and in all of the Fe1–V3 pairs at 2.93 Å.", "This is the lowest state found from 49 collinear starts. The list's distances and energies, per Fe or V atom, are from rougher runs with fewer k-points, on the structure relaxed from parallel spins. With the two compared states relaxed and with the full k-points, this state lies 16.3 meV per Fe or V atom below parallel spins. The list leaves out further states, from −11.9 up.", "The electrons with a U may settle in several states, and this is the lowest that a search found in this cell. The orbitals with a U have less symmetry than the starting structure, and the atoms were free to follow. A run that starts from free atoms' orbitals, with high parallel spins, ends instead in a metal. That lies 14 meV per atom above the lowest state that a search of the orbitals finds, with both on a starting guess that a learned potential had relaxed and DFT hadn't."]}}